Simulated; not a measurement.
{"formula": "NbPtGa", "space_group": "F-43m", "property": "band gap under pressure", "method": {"name": "r²SCAN, from cells of slightly less and more volume with the shape and atoms relaxed, at 0 K", "program": "dft", "known_error": "In our tests of r²SCAN on nine mostly stiff crystals without moments, the gap's dE/d ln V was on average 1.0 eV from the measured one and its dE/dP 7 meV per GPa, though a soft crystal's error per GPa can be many times that."}, "notes": ["The slopes leave out spin–orbit coupling, which can change them.", "The remaining notes are on the crystal's structure and ground state.", "In an intermetallic compound, boride, carbide or silicide of a transition metal, the gap in r²SCAN can be too wide as well as too narrow.", "With spin–orbit coupling a gap in r²SCAN is usually too narrow, so it needn't be nearer the real one than the gap without."], "caution": "Some of these results are doubtful; see the notes after them.", "values": {"gap_slope_with_pressure_meV_per_GPa": 0.4, "gap_slope_with_log_volume_eV": -0.06, "least_direct_gap_slope_with_log_volume_eV": -0.14, "hydrostatic_bulk_modulus_GPa": 182}, "structure": {"cell": {"a": 6.027}, "sites": [["Nb", "4a", 0, 0, 0], ["Pt", "4c", 0.25, 0.25, 0.25], ["Ga", "4b", 0.5, 0.5, 0.5]], "relaxed_in": "r²SCAN", "starting_structure": "a calculated one from the Alexandria database"}, "ground_state": {"method": "r²SCAN", "program": "dft", "energy_above_hull_meV_per_atom": 0, "band_gap_eV": 0.72, "band_gap_with_spin_orbit_eV": 0.59, "magnetic_order": "none"}, "notes_on_the_results": {"notes": ["With 2% less and more volume (steps of 0.02 in ln V), and the shape and atoms relaxed, the pressure changes by +3.80 and −3.46 GPa, which is a bulk modulus of 182 GPa.", "The r²SCAN gap changes by +1 meV when squeezed and by −2 meV when stretched, so dE/d ln V is −0.06 eV and dE/dP is 0.4 meV per GPa.", "The least direct gap changes by +2 meV when squeezed and by −3 meV when stretched, so its dE/d ln V is −0.14 eV and its dE/dP is 0.8 meV per GPa.", "A slope of under 1 eV in the volume is within the method's error, so even its sign is unsure."]}, "run_times": {"this_property": ["r²SCAN relaxation in a fixed cell, 3 runs (3 atoms, 9×9×9 k-mesh, 1 step): 6 s each on 4 vCPUs (AMD EPYC), summing to 18 s.", "r²SCAN single point with band energies, 3 runs (3 atoms, bands at 33 k-points): from 5 s (432 k-points) to 5 s (7×7×7 k-mesh) on 4 vCPUs (AMD EPYC), summing to 15 s.", "Together these used 2.2 vCPU-minutes."]}}